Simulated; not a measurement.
{"material": "Sn(100) on Pd₂Si(11−21) (Fe₂P structure)", "family": "metal films on silicides and a germanide", "design": {"metal": "Sn(100)", "substrate": "Pd2Si(11-21)"}, "interface": "Sn(100) on Pd₂Si(11−21) (Fe₂P structure)", "metal_structure": "β-tin", "model": "A clean film on a clean face, at 0 K. It is strained to a common cell with at least six of its atoms to a layer, and never to a smaller one or a multiple of that, even where the two lattices match, so it usually meets the face at many different sites. The work of adhesion is the work to part them, or twice the metal's surface energy if that is less. The contact angle follows from it by the Young–Dupré equation.", "method": "r²SCAN+rVV10 with PAW at 450 eV, in the DFT code. The learned potential PET-MAD searched for the face's reconstruction and the film's placing, and DFT relaxed the lowest that it found, with the ceramic's lower half held and the film's outer layers rigid. There is no dipole correction. Each material's crystal and surface energy, and an insulator's band edges, were calculated once beforehand, and aren't among this design's timed runs.", "check_against_measurements": {"summary": "No measurement of wetting was found for these crystals, so the values are unchecked. On insulating oxides and halides, the same method's changes were 0.73 J/m² off, against 0.84 for predicting none.", "properties": {}}, "work_of_adhesion_J_per_m2": 1.19, "work_to_part_J_per_m2": 1.72, "work_to_part_before_sides_relax_J_per_m2": 1.94, "work_to_part_by_PET_MAD_J_per_m2": 1.3, "given_back_as_sides_relax_J_per_m2": {"film": 0.11, "ceramic": 0.11}, "contact_angle_degrees": 0, "metal_surface_energy_J_per_m2": 0.59, "ceramic_surface_energy_mean_of_both_faces_J_per_m2": 1.76, "first_layer_above_highest_ceramic_atom_angstrom": 2.12, "first_layer_to_nearest_ceramic_atom": {"Sn–Si": {"least_angstrom": 2.72, "mean_angstrom": 3.19, "film_atoms": 12, "film_atoms_near_the_least": 6, "near_means_within_angstrom": 0.35}, "Sn–Pd": {"least_angstrom": 2.71, "mean_angstrom": 2.96, "film_atoms": 12, "film_atoms_near_the_least": 10, "near_means_within_angstrom": 0.35}}, "in_the_top_angstrom_of_a_cell_of_the_bare_face": "3 Si and 6 Pd", "area_angstrom2": 106.2, "film_principal_strains": [0.0031, -0.0464], "angle_as_laid_between_film_shortest_in_plane_bond_and_face_shortest_repeat_degrees": 24.5, "k_mesh": [3, 2, 1], "crystals": ["Pd₂Si is indexed in P-62m, with a = 6.460 Å, c = 3.479 Å, as DFT relaxed it. It started from the Crystallography Open Database's entry 9017376, which PET-MAD relaxed first."], "structure_relaxed_by_PET_MAD": {"cell_angstrom": [[-6.143, -7.239, 0.0], [8.532, -7.239, 0.0], [0.0, 0.0, 30.442]], "elements": ["Si", "Si", "Pd", "Pd", "Pd", "Pd", "Pd", "Pd", "Pd", "Pd", "Pd", "Pd", "Pd", "Pd", "Si", "Si", "Si", "Si", "Si", "Si", "Pd", "Pd", "Pd", "Pd", "Pd", "Pd", "Pd", "Pd", "Pd", "Pd", "Pd", "Pd", "Si", "Si", "Si", "Si", "Si", "Si", "Pd", "Pd", "Pd", "Pd", "Pd", "Pd", "Pd", "Pd", "Pd", "Pd", "Pd", "Pd", "Si", "Si", "Si", "Si", "Si", "Si", "Pd", "Pd", "Pd", "Pd", "Pd", "Pd", "Pd", "Pd", "Pd", "Pd", "Pd", "Pd", "Si", "Si", "Si", "Si", "Sn", "Sn", "Sn", "Sn", "Sn", "Sn", "Sn", "Sn", "Sn", "Sn", "Sn", "Sn", "Sn", "Sn", "Sn", "Sn", "Sn", "Sn", "Sn", "Sn", "Sn", "Sn", "Sn", "Sn", "Sn", "Sn", "Sn", "Sn", "Sn", "Sn", "Sn", "Sn", "Sn", "Sn", "Sn", "Sn", "Sn", "Sn", "Sn", "Sn", "Sn", "Sn", "Sn", "Sn", "Sn", "Sn", "Sn", "Sn"], "positions_angstrom": [[-1.521, -1.811, 5.525], [-0.327, -9.05, 5.525], [-0.013, -0.024, 5.5], [1.182, -7.264, 5.5], [4.132, -12.404, 5.972], [2.937, -5.165, 5.972], [4.693, -9.538, 5.963], [-2.645, -9.538, 5.963], [-1.629, -4.176, 5.966], [-0.435, -11.416, 5.966], [-1.396, -6.992, 6.527], [5.941, -6.992, 6.527], [1.877, -9.752, 6.533], [0.682, -2.513, 6.533], [0.464, -5.203, 6.469], [1.658, -12.442, 6.469], [3.345, -7.63, 6.421], [-3.992, -7.63, 6.421], [-3.29, -3.886, 7.716], [4.047, -3.886, 7.716], [-1.73, -2.042, 7.933], [-0.535, -9.281, 7.933], [2.422, -14.372, 8.315], [1.227, -7.132, 8.315], [2.915, -11.584, 8.343], [1.72, -4.345, 8.343], [-3.389, -6.259, 8.31], [3.948, -6.259, 8.31], [-1.059, -4.653, 8.727], [0.136, -11.892, 8.727], [4.114, -9.042, 8.727], [-3.224, -9.042, 8.727], [6.058, -7.273, 8.978], [-1.279, -7.273, 8.978], [0.37, -2.446, 8.978], [1.565, -9.686, 8.978], [-5.01, -5.871, 10.144], [2.325, -5.867, 10.133], [-3.42, -4.005, 10.234], [3.918, -4.001, 10.227], [-1.526, -1.985, 10.76], [-0.364, -9.198, 10.751], [0.017, -6.374, 10.837], [7.361, -6.388, 10.8], [2.293, -8.237, 10.723], [1.108, -1.003, 10.768], [2.344, -11.054, 11.092], [1.133, -3.814, 11.061], [-2.734, -6.662, 10.99], [4.598, -6.649, 10.992], [4.48, -9.167, 11.281], [-2.867, -9.166, 11.301], [-1.322, -4.413, 11.379], [-0.133, -11.664, 11.388], [-0.412, -0.626, 12.688], [0.786, -7.885, 12.66], [-4.931, -5.995, 12.641], [2.391, -6.005, 12.614], [5.173, -10.919, 13.105], [3.929, -3.667, 13.073], [5.765, -8.139, 13.093], [-1.562, -8.154, 13.159], [-0.631, -2.977, 13.303], [0.551, -10.215, 13.238], [2.996, -8.769, 13.391], [-4.352, -8.737, 13.556], [-0.216, -5.758, 13.691], [0.954, -12.953, 13.538], [2.754, -11.174, 13.584], [1.543, -3.949, 13.487], [-2.654, -6.034, 13.363], [4.667, -6.022, 13.423], [0.22, -10.932, 15.848], [4.554, -14.231, 15.828], [2.106, -8.36, 15.976], [6.646, -11.708, 15.651], [-1.893, -13.21, 16.131], [2.594, -16.661, 15.903], [3.156, -11.658, 16.234], [-0.905, -7.692, 15.831], [5.006, -9.154, 15.503], [1.27, -5.36, 16.035], [1.048, -14.118, 16.013], [-2.843, -10.129, 15.673], [1.478, -13.609, 19.016], [-2.82, -10.041, 19.01], [3.565, -11.174, 19.104], [-0.78, -7.609, 19.005], [5.569, -8.813, 19.02], [1.258, -5.176, 19.046], [0.072, -10.924, 19.035], [4.405, -14.533, 18.972], [2.123, -8.533, 19.002], [6.443, -12.1, 19.005], [-1.986, -13.373, 19.095], [2.337, -16.922, 19.018], [0.474, -10.48, 22.008], [4.74, -14.1, 22.008], [2.521, -8.067, 22.008], [6.788, -11.687, 22.008], [-1.574, -12.893, 22.008], [2.692, -16.513, 22.008], [3.119, -11.686, 22.008], [-1.147, -8.067, 22.008], [5.166, -9.273, 22.008], [0.9, -5.654, 22.008], [1.071, -14.1, 22.008], [-3.195, -10.48, 22.008], [1.583, -13.496, 24.942], [-2.683, -9.877, 24.942], [3.631, -11.083, 24.942], [-0.635, -7.464, 24.942], [5.678, -8.67, 24.942], [1.412, -5.05, 24.942], [-0.038, -11.083, 24.942], [4.228, -14.703, 24.942], [2.01, -8.67, 24.942], [6.276, -12.29, 24.942], [-2.085, -13.496, 24.942], [2.181, -17.116, 24.942]]}, "structure_relaxed_by_DFT": {"cell_angstrom": [[-6.143, -7.239, 0.0], [8.532, -7.239, 0.0], [0.0, 0.0, 30.442]], "elements": ["Si", "Si", "Pd", "Pd", "Pd", "Pd", "Pd", "Pd", "Pd", "Pd", "Pd", "Pd", "Pd", "Pd", "Si", "Si", "Si", "Si", "Si", "Si", "Pd", "Pd", "Pd", "Pd", "Pd", "Pd", "Pd", "Pd", "Pd", "Pd", "Pd", "Pd", "Si", "Si", "Si", "Si", "Si", "Si", "Pd", "Pd", "Pd", "Pd", "Pd", "Pd", "Pd", "Pd", "Pd", "Pd", "Pd", "Pd", "Si", "Si", "Si", "Si", "Si", "Si", "Pd", "Pd", "Pd", "Pd", "Pd", "Pd", "Pd", "Pd", "Pd", "Pd", "Pd", "Pd", "Si", "Si", "Si", "Si", "Sn", "Sn", "Sn", "Sn", "Sn", "Sn", "Sn", "Sn", "Sn", "Sn", "Sn", "Sn", "Sn", "Sn", "Sn", "Sn", "Sn", "Sn", "Sn", "Sn", "Sn", "Sn", "Sn", "Sn", "Sn", "Sn", "Sn", "Sn", "Sn", "Sn", "Sn", "Sn", "Sn", "Sn", "Sn", "Sn", "Sn", "Sn", "Sn", "Sn", "Sn", "Sn", "Sn", "Sn", "Sn", "Sn", "Sn", "Sn"], "positions_angstrom": [[-1.521, -1.811, 5.525], [-0.327, -9.05, 5.525], [-0.013, -0.024, 5.5], [1.182, -7.264, 5.5], [4.132, -12.404, 5.972], [2.937, -5.165, 5.972], [4.693, -9.538, 5.963], [-2.645, -9.538, 5.963], [-1.629, -4.176, 5.966], [-0.435, -11.416, 5.966], [-1.396, -6.992, 6.527], [5.941, -6.992, 6.527], [1.877, -9.752, 6.533], [0.682, -2.513, 6.533], [0.464, -5.203, 6.469], [1.658, -12.442, 6.469], [3.345, -7.63, 6.421], [-3.992, -7.63, 6.421], [-3.29, -3.886, 7.716], [4.047, -3.886, 7.716], [-1.73, -2.042, 7.933], [-0.535, -9.281, 7.933], [2.422, -14.372, 8.315], [1.227, -7.132, 8.315], [2.915, -11.584, 8.343], [1.72, -4.345, 8.343], [-3.389, -6.259, 8.31], [3.948, -6.259, 8.31], [-1.059, -4.653, 8.727], [0.136, -11.892, 8.727], [4.114, -9.042, 8.727], [-3.224, -9.042, 8.727], [6.058, -7.273, 8.978], [-1.279, -7.273, 8.978], [0.37, -2.446, 8.978], [1.565, -9.686, 8.978], [-5.004, -5.873, 10.129], [2.322, -5.861, 10.115], [-3.407, -3.997, 10.206], [3.937, -3.999, 10.208], [-1.504, -1.984, 10.753], [-0.341, -9.198, 10.75], [0.022, -6.352, 10.835], [7.376, -6.375, 10.768], [2.292, -8.222, 10.711], [1.122, -1.0, 10.772], [2.348, -11.051, 11.056], [1.145, -3.805, 11.03], [-2.727, -6.667, 10.961], [4.604, -6.666, 10.966], [4.469, -9.173, 11.235], [-2.855, -9.166, 11.266], [-1.299, -4.387, 11.326], [-0.124, -11.666, 11.352], [-0.406, -0.621, 12.669], [0.801, -7.884, 12.655], [-4.925, -5.997, 12.628], [2.381, -5.995, 12.579], [5.18, -10.885, 13.023], [3.957, -3.651, 13.025], [5.764, -8.157, 13.045], [-1.568, -8.133, 13.108], [-0.609, -2.979, 13.262], [0.566, -10.212, 13.192], [3.018, -8.77, 13.342], [-4.34, -8.739, 13.551], [-0.196, -5.772, 13.729], [0.92, -12.956, 13.453], [2.769, -11.172, 13.553], [1.571, -3.94, 13.454], [-2.611, -5.964, 13.284], [4.641, -6.049, 13.398], [0.216, -10.993, 15.768], [4.555, -14.214, 15.783], [2.107, -8.394, 15.92], [6.599, -11.697, 15.634], [-1.878, -13.246, 16.116], [2.533, -16.625, 15.85], [3.23, -11.553, 16.206], [-0.873, -7.751, 15.784], [5.065, -9.073, 15.506], [1.313, -5.362, 16.001], [1.177, -13.993, 15.968], [-2.855, -10.156, 15.664], [1.397, -13.64, 18.915], [-2.87, -10.051, 18.843], [3.532, -11.239, 19.028], [-0.812, -7.615, 18.864], [5.516, -8.872, 18.833], [1.211, -5.189, 18.926], [0.047, -10.883, 18.903], [4.432, -14.484, 18.836], [2.124, -8.535, 18.9], [6.475, -12.039, 18.811], [-1.995, -13.353, 18.998], [2.358, -16.862, 18.891], [0.461, -10.471, 21.893], [4.727, -14.091, 21.893], [2.509, -8.058, 21.893], [6.775, -11.678, 21.893], [-1.586, -12.884, 21.893], [2.68, -16.504, 21.893], [3.106, -11.678, 21.893], [-1.16, -8.058, 21.893], [5.154, -9.264, 21.893], [0.888, -5.645, 21.893], [1.059, -14.091, 21.893], [-3.207, -10.471, 21.893], [1.571, -13.487, 24.826], [-2.695, -9.868, 24.826], [3.618, -11.074, 24.826], [-0.648, -7.455, 24.826], [5.666, -8.661, 24.826], [1.4, -5.042, 24.826], [-0.05, -11.074, 24.826], [4.216, -14.694, 24.826], [1.997, -8.661, 24.826], [6.263, -12.281, 24.826], [-2.098, -13.487, 24.826], [2.168, -17.107, 24.826]]}, "work_of_adhesion_is_capped": "The calculated work to part is larger than the metal's own work of cohesion, so the work of adhesion is the latter. The work to part is the interface's, and a margin of under about 0.1 J/m² doesn't settle which would break first.", "notes_on_the_results": {"warnings": ["The ceramic's top, from which the height is taken, is at its highest Pd, and 0.24 Å above the bare face's. Of the atoms in its outer 1 Å, 2 of 12 Pd have risen by 0.26 to 0.35 Å and 2 of 6 Si have sunk by 0.10 to 0.11 Å. The rest have kept their heights within 0.1 Å."]}, "run_times": ["search of a film's placings with PET-MAD (120 atoms): 70 s on 16 vCPUs (Intel Xeon).", "r²SCAN+rVV10 relaxation of a slab, 5 runs (48 to 120 atoms): 84 to 308 s each on 16 vCPUs (AMD EPYC, Intel Xeon)."]}